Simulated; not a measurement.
{"formula": "BaSnBr6", "space_group": "C2/m", "property": "refractive index and optical absorption", "method": {"name": "r²SCAN+rVV10 by independent particles, moved to HSE06's gap, without excitons, local fields, phonons or spin–orbit coupling", "program": "dft", "known_error": "In our tests on 54 crystals with direct gaps over 1.2 eV, it missed the refractive index measured below the gap by 3% on average, while Abbe numbers were about a quarter too high, and absorption near the edge was often only half the measured."}, "notes": ["The onsets share the error of HSE06's gap. In our tests on 31 oxides and halides of Zn, Cd, Ga, In, Ge, Sn or Sb, HSE06's gap was nearly always narrower than the measured one, by 0.55 eV on average.", "The remaining notes are on the crystal's structure and ground state.", "The gap of a halide in r²SCAN+rVV10 is typically 25 to 35% too narrow, by our tests."], "structure": {"cell": {"a": 8.195, "b": 10.541, "c": 6.358, "beta": 107.06}, "sites": [["Ba", "2a", 0, 0, 0], ["Sn", "2d", 0, 0.5, 0.5], ["Br", "4i", 0.206, 0, 0.5849], ["Br", "8j", 0.1292, 0.3277, 0.7953]], "relaxed_in": "r²SCAN+rVV10", "starting_structure": "a calculated one from the Alexandria database"}, "values": {"refractive_index_at_long_wavelengths": 2.06, "electronic_permittivity": 4.25, "refractive_index_at_589_nm": 2.2, "refractive_index_at_589_nm_by_polarisation": {"at 29° from c": 2.11, "along b": 2.13, "at 46° from a": 2.34}, "birefringence_at_long_wavelengths": 0.164, "birefringence_at_589_nm": 0.238, "abbe_number": null, "onset_of_direct_absorption_at_1_per_μm_eV": 2.49, "onset_above_band_gap_eV": 0.7, "onset_of_direct_absorption_at_10_per_μm_eV": 3.27, "direct_absorption_at_589_nm_per_μm": 0, "efficiency_of_an_ideal_solar_cell_0.5_μm_thick_by_direct_absorption_percent": 8.5}, "ground_state": {"method": "r²SCAN+rVV10", "program": "dft", "energy_above_hull_meV_per_atom": 60, "magnetic_order": "none"}, "notes_on_the_results": {"notes": ["Every transition is moved up by 0.64 eV, which makes the least direct gap 1.80 eV, as in HSE06. That is also its band gap.", "The transition across r²SCAN+rVV10's least direct gap, at Γ, is forbidden or nearly so: its Kane energy 2|p|²/m is under 0.01 eV. The first transition at that point whose mean Kane energy is 1 eV or more lies 0.63 eV higher.", "Direct absorption that is under 1 per μm, but can still matter in a thick piece, begins at the least direct gap of 1.80 eV.", "Some polarisation reaches 1 per μm at 2.45 eV, and at 2.65 eV all of them do, a spread of 0.20 eV. The first polarisation lies nearly perpendicular to the ab plane and the last at 6° from a, 79° apart.", "Up to 9 eV, the mean ε₂, smoothed by 0.1 eV, has peaks of 3.8 at 3.7 eV and 5.9 at 7.0 eV.", "The mean index rises by 0.1692 from 656 to 486 nm, for an Abbe number of 7.1, which doesn't count, since the crystal absorbs at or near those wavelengths.", "Sunlight (AM1.5G) offers 19.7 mA/cm² above the band gap of 1.80 eV, of which a film 500 nm thick on a mirror, with no reflection at its front, absorbs 6.3. With only the radiative loss of a perfect absorber with that gap, a film's efficiency would be 8.5%.", "The remaining notes are on the crystal's structure and ground state.", "The crystal's strongest bonds, judged by their lengths, formed chains before its relaxation, and now form a three-dimensional network."]}, "run_times": {"this_property": ["HSE06 single point with band energies (8 atoms, 75 k-points, bands at 3 k-points): 19 s on 16 vCPUs (Intel Xeon).", "r²SCAN+rVV10 single point with independent-particle optics (8 atoms, 80 k-points, 84 bands, k·p interpolation between the k-points): 1.7 min on 4 vCPUs (Intel Xeon).", "r²SCAN+rVV10 single point with independent-particle optics (8 atoms, 80 k-points, 1 k-point for the optics, 19 empty bands): 46 s on 4 vCPUs (Intel Xeon).", "Together these used 15 vCPU-minutes."]}}